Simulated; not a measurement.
{"compound": "Zn2(C7H16NO)2(Et)2", "formula": "C18H42N2O2Zn2", "g_per_mol": 449.3, "ligands_with_charges_guessed_from_their_bond_lengths": {"C7H16NO": "CN(C)CCC(C)(C)[O-], bound by 1 N and 1 O to 2 metal atoms", "Et": "C[CH2-], bound by 1 C"}, "crystal": "The start is a measured structure (at 100 K, Han et al., 2020, doi:10.1039/c9dt04644e; COD 7703704). As it's used here, it's in P2_1/c and is made of molecules, with 2 C18H42N2O2Zn2 in a primitive cell.", "method": "Plane-wave PAW DFT in VASP 6.6.1, at 520 eV, without spin–orbit coupling. rev-vdW-DF2 relaxed the crystal, with its cell and in its starting symmetry unless a mode at Γ proved clearly unstable, and the free molecule. r²SCAN-D4, r²SCAN+rVV10 and, in all but the dearest crystals, PBE0-D4 are single points on those structures. The compound is taken to stay this crystal and to evaporate whole: melting, other crystal forms, the loss of a ligand and decomposition weren't calculated, so a value doesn't show that it can be sublimed. Each molecule is in a cube that keeps it over 9 Å from its images, with a dipole correction. The crystal's k-mesh is 2×2×1 for its energies, in a primitive cell of 7.8×8.9×16.0 Å, and repeats over at least 10.5 Å for its relaxation. PBE0's exact exchange is cut off at 7 Å in both phases. No other size of molecule was tried in the vapour. Every method shares rev-vdW-DF2's harmonic vibrations. The crystal has no thermal expansion or disorder, which overstates the entropy of sublimation and the pressure. The gas is ideal, with one conformer and any mirror image. Above its melting point the real pressure is the liquid's, which is lower. The vibrations come from finite differences, of 0.015 Å in the gas and 0.015 Å in the crystal, in a cell of 264 atoms at one k-point, with Phonopy and no dipole–dipole correction. Imaginary modes count as real, and none as under 8 cm⁻¹. By our own approximation, each group that can turn has a weak further spring, so that its entropy tends to a free rotor's and doesn't grow without limit.", "known_errors": ["In a check against measurements, rev-vdW-DF2 met our marks for enthalpies and temperatures, but missed our mark for changes between like compounds. They're mostly halides, carbonyls, cyclopentadienyls and β-diketonates, with no amide or alkoxide. Some vibrations, single points and gases' shapes were redone after its first scores.", "On 69 measured crystals the enthalpy's mean error was 13% in rev-vdW-DF2, 13% in r²SCAN-D4, 19% in r²SCAN+rVV10 and 11% in PBE0-D4, with biases of +8%, +3%, +17% and +3%. Part of that is the measurements', as two of one compound differ by 13% on average, in the 39 that have several. In rev-vdW-DF2 the change between 92 like pairs was off by 14 kJ/mol (81% of its mean size), with the right sign in 40 of the 53 changes of 10 kJ/mol or more.", "On 29, the kelvins at which a measured pressure is reached were off by 8%, 12%, 8% and 12%, in that order of methods, and the pressures by a mean 1.0, 1.6, 1.0 and 1.7 powers of ten. For the 16 metal-organics, hypothetical packings included, log10 of the calculated pressure over the measured one averaged +1.2, +1.9, +0.1 and +2.4, and 9 M(acac)3's entropies of sublimation were 12 to 20% too high, which r²SCAN+rVV10's high enthalpies offset.", "Hypothetical packings were off by 24% in 25 enthalpies and 15% in 6 temperatures, in rev-vdW-DF2. The worst temperature, ZrBr4's, was off by -44%.", "A second DFT program, our DFT code, repeated 44 early crystals' static energies on the same structures. It differed by a mean 1.5% in r²SCAN+rVV10, but was always lower in rev-vdW-DF2: by 4 to 7% for compounds with carbon, and by up to 18% for halides.", "In small crystals, 680 eV (six tested) or finer grids (five) moved the static energies by 0.6% at most. Another 3 Å on the least vacuum and the mesh's least repeat (eleven) moved them by up to 0.3%, or 2% in SbI3. A larger cell for the vibrations moved six crystals' entropies by up to 1.6%, and their lowest optical modes by up to 7%, but in 39 whose first cell had forces of over 0.04 eV/Å it moved the entropy by up to 6%, and in 17 of those a low mode by 10 to 58%. ", "For a random 30 early molecules of over 35 atoms, a longer search of the gas's shapes, from another seed, gained at most 0.6 kJ/mol (0.3% of the static energy). "], "spin": {"net_unpaired_electrons": "0", "about": "No other spin of the crystal's own molecule was calculated. The monomer's spin was chosen separately."}, "sublimation": [{"change": "Zn2(C7H16NO)2(Et)2, crystal → Zn2(C7H16NO)2(Et)2, gas", "static_energy_kJ_per_mol": {"rev-vdW-DF2": 129.7, "r²SCAN-D4": 113.9, "r²SCAN+rVV10": 133.3, "PBE0-D4": 107.3, "range": "26.0 kJ/mol, 21% of their mean size"}, "enthalpy_at_298_K_kJ_per_mol": {"rev-vdW-DF2": 126.1, "r²SCAN-D4": 110.3, "r²SCAN+rVV10": 129.6, "PBE0-D4": 103.6, "range": "26.0 kJ/mol, 22% of their mean size"}, "entropy_at_298_K_and_1_bar_J_per_mol_K": 252, "zero_point_change_kJ_per_mol": -3.2}, {"change": "1/2 Zn2(C7H16NO)2(Et)2, crystal → ZnC9H21NO (the monomer), gas", "static_energy_kJ_per_mol": {"rev-vdW-DF2": 144.3, "r²SCAN-D4": 149.7, "r²SCAN+rVV10": 162.3, "PBE0-D4": 142.2, "range": "20.1 kJ/mol, 13% of their mean size"}, "enthalpy_at_298_K_kJ_per_mol": {"rev-vdW-DF2": 140.3, "r²SCAN-D4": 145.7, "r²SCAN+rVV10": 158.4, "PBE0-D4": 138.3, "range": "20.1 kJ/mol, 14% of their mean size"}, "entropy_at_298_K_and_1_bar_J_per_mol_K": 236, "zero_point_change_kJ_per_mol": -3.6}], "vapour_pressure_over_the_crystal": {"°C": [25, 100, 150, 200], "log10_Pa": {"r²SCAN-D4": [-1.2, 2.7, 4.5, 5.9], "r²SCAN+rVV10": [-4.6, 0.0, 2.1, 3.8], "PBE0-D4": [0.0, 3.6, 5.3, 6.6]}, "K_at_which_it_is_133_Pa_(1_Torr)": {"rev-vdW-DF2": 412, "r²SCAN-D4": 360, "r²SCAN+rVV10": 424, "PBE0-D4": 338, "range": "86 K, 22% of their mean size"}, "share_of_the_molecules_there": {"Zn2(C7H16NO)2(Et)2": {"rev-vdW-DF2": 1.0, "r²SCAN-D4": 1.0, "r²SCAN+rVV10": 1.0, "PBE0-D4": 1.0}, "ZnC9H21NO (the monomer)": {"rev-vdW-DF2": 0.0024, "r²SCAN-D4": 1.1e-06, "r²SCAN+rVV10": 4.4e-05, "PBE0-D4": 6.8e-07}}}, "parts_of_the_first_static_energy_kJ_per_mol": {"parting_the_rigid_molecules_in_rev-vdW-DF2": 132.7, "their_relaxing_in_the_gas_in_rev-vdW-DF2": -3.0, "the_D4_term_of_r²SCAN-D4": 80.1, "the_D4_term_of_PBE0-D4": 122.7}, "in_rev-vdW-DF2": {"mean_bonds_Å": {"measured": {"Zn–O": 1.989, "Zn–C": 1.993, "Zn–N": 2.187}, "relaxed_crystal": {"Zn–O": 2.01, "Zn–C": 1.988, "Zn–N": 2.232}, "gas": {"Zn–O": 2.01, "Zn–C": 1.979, "Zn–N": 2.243}}, "crystal": {"density_g_per_cm3": 1.349, "short_contacts_between_molecules_Å": {"H···H": 2.16, "C···H": 2.93, "C···C": 3.69}, "lowest_optical_modes_at_Γ_cm-1": "34 35 39 42 46 47 56 58 59 62 63 63", "space_group": "P2_1/c", "hall_symbol": "-P 2ybc", "cell_Å_and_degrees": [8.9, 7.803, 17.613, 90.0, 115.301, 90.0], "fractional_sites": "Zn 0.1755 0.4323 0.0265; O 0.9842 0.4069 0.0584; N 0.2970 0.6238 0.1288; C 0.1044 0.2123 0.1742; C 0.8424 0.3743 0.1469; C 0.2729 0.1353 0.9493; C 0.1113 0.5335 0.1991; C 0.0116 0.3824 0.1435; C 0.2243 0.7958 0.1048; C 0.4728 0.6303 0.1442; C 0.2864 0.5633 0.2062; C 0.3396 0.2648 0.0218; H 0.0253 0.1060 0.1375; H 0.1372 0.1895 0.2412; H 0.2191 0.2099 0.1648; H 0.7687 0.2663 0.1086; H 0.7727 0.4936 0.1212; H 0.8559 0.3580 0.2117; H 0.3690 0.0451 0.9489; H 0.2202 0.1994 0.8874; H 0.1722 0.0564 0.9519; H 0.0360 0.6510 0.1765; H 0.1244 0.5126 0.2637; H 0.2860 0.8880 0.1570; H 0.0905 0.7931 0.0881; H 0.2401 0.8393 0.0493; H 0.5434 0.7206 0.1958; H 0.4826 0.6729 0.0869; H 0.5287 0.5021 0.1612; H 0.3513 0.6578 0.2574; H 0.3591 0.4436 0.2252; H 0.4441 0.3376 0.0193; H 0.3945 0.1943 0.0822"}, "gas": {"Zn2(C7H16NO)2(Et)2": {"search": "The learned potential OrbMol-v2 relaxed 32 shaken starts, with any groups turned, and no other isomer tried. DFT relaxed the shape that it has in the crystal's start, and the potential's lowest. They ended within 0.3 kJ/mol.", "ligand_atoms_at_bonding_distance": "Zn has 1 C and 1 N and 2 O (×2)", "dipole_D": 0.0, "symmetry_within_0.3_Å": {"symmetry_number": 1}, "lowest_modes_cm-1": "25 29 37 43 55 63 75 75 83 86 99 105", "structure_Å": "Zn -0.641 -0.321 1.337; Zn 0.641 0.321 -1.337; O 0.883 0.776 0.596; O -0.883 -0.776 -0.596; N 0.784 -1.977 1.842; N -0.784 1.977 -1.842; C 1.756 1.728 2.619; C 3.052 1.812 0.476; C -1.756 -1.728 -2.619; C -3.052 -1.812 -0.476; C -2.736 1.322 2.678; C 2.736 -1.322 -2.678; C 2.772 -0.386 1.630; C -2.772 0.386 -1.630; C 2.092 0.970 1.326; C -2.092 -0.970 -1.326; C 1.138 -2.766 0.652; C 0.103 -2.843 2.816; C -1.138 2.766 -0.652; C -0.103 2.843 -2.816; C 1.988 -1.387 2.478; C -1.988 1.387 -2.478; C -1.904 0.038 2.817; C 1.904 -0.038 -2.817; H 1.333 2.712 2.364; H 2.650 1.882 3.245; H 1.000 1.189 3.211; H 2.573 2.769 0.216; H 3.299 1.284 -0.459; H 3.989 2.027 1.014; H -1.000 -1.189 -3.211; H -1.333 -2.712 -2.364; H -2.650 -1.882 -3.245; H -2.573 -2.769 -0.216; H -3.299 -1.284 0.459; H -3.989 -2.027 -1.014; H -3.415 1.488 3.535; H -3.368 1.303 1.774; H -2.093 2.215 2.601; H 3.415 -1.488 -3.535; H 3.368 -1.303 -1.774; H 2.093 -2.215 -2.601; H 3.063 -0.846 0.669; H 3.717 -0.191 2.169; H -3.063 0.846 -0.669; H -3.717 0.191 -2.169; H 1.858 -3.571 0.913; H 1.577 -2.124 -0.120; H 0.227 -3.211 0.232; H 0.761 -3.675 3.143; H -0.803 -3.266 2.360; H -0.191 -2.253 3.695; H -1.858 3.571 -0.913; H -1.577 2.124 0.120; H -0.227 3.211 -0.232; H -0.761 3.675 -3.143; H 0.803 3.266 -2.360; H 0.191 2.253 -3.695; H 2.670 -2.217 2.772; H 1.653 -0.909 3.413; H -2.670 2.217 -2.772; H -1.653 0.909 -3.413; H -2.581 -0.830 2.929; H -1.328 0.082 3.761; H 2.581 0.830 -2.929; H 1.328 -0.082 -3.761"}, "ZnC9H21NO (the monomer)": {"search": "The learned potential OrbMol-v2 relaxed 32 shaken starts, with its groups turned and its ligands swung about the metal. DFT relaxed the shape that it has in the crystal's start, and the potential's lowest. They ended within 0.3 kJ/mol.", "net_unpaired_electrons": 0, "ligand_atoms_at_bonding_distance": "Zn has 1 C and 1 N and 1 O", "dipole_D": 3.79, "symmetry_within_0.3_Å": {"symmetry_number": 1, "is_chiral": true}, "lowest_modes_cm-1": "34 47 61 88 93 131 133 171 210 228 232 242", "structure_Å": "Zn 0.723 -0.067 -0.733; O -0.635 -1.296 -0.661; N -0.209 1.298 0.872; C 2.061 2.078 -2.259; C -0.204 -2.493 1.402; C -2.360 -2.707 0.146; C 2.312 0.774 -1.484; C -1.870 -0.571 1.337; C -1.235 -1.740 0.544; C -1.145 2.148 0.120; C 0.807 2.131 1.525; C -0.918 0.487 1.890; H 2.996 2.502 -2.665; H 1.609 2.859 -1.626; H 1.379 1.924 -3.110; H 0.188 -3.344 0.827; H -0.639 -2.872 2.342; H 0.652 -1.844 1.656; H -1.939 -3.528 -0.454; H -3.103 -2.180 -0.471; H -2.867 -3.134 1.026; H 3.021 0.959 -0.657; H 2.807 0.041 -2.142; H -2.635 -0.103 0.694; H -2.414 -0.985 2.205; H -1.717 2.813 0.799; H -1.849 1.525 -0.447; H -0.582 2.770 -0.590; H 0.350 2.826 2.260; H 1.347 2.719 0.770; H 1.528 1.490 2.052; H -1.479 1.175 2.562; H -0.144 0.006 2.510"}}}, "run_times": ["r²SCAN single point on a molecule, to choose its spin, in VASP, 2 runs (33 to 66 atoms): 45 to 80 s each on 16 vCPUs (AMD EPYC, Intel Xeon).", "rev-vdW-DF2 relaxation of a crystal and its cell in VASP (132 atoms): 537 s on 16 vCPUs (Intel Xeon).", "rev-vdW-DF2 force constants of a crystal by finite differences in VASP, 7 runs (264 atoms): 1,989 to 3,305 s each on 32 vCPUs (AMD EPYC, Intel Xeon).", "phonons and free energies from the force constants, in Phonopy (132 atoms): 5 s on 4 vCPUs (AMD EPYC).", "single points on a crystal, up to r²SCAN+rVV10, in VASP (132 atoms): 462 s on 16 vCPUs (AMD EPYC).", "single points on a crystal, up to PBE0, in VASP (132 atoms): 1,815 s on 16 vCPUs (AMD EPYC).", "rev-vdW-DF2 single point on a molecule in its crystal's shape, in VASP (66 atoms): 195 s on 16 vCPUs (AMD EPYC).", "a search of a molecule's shapes, with the learned potential OrbMol-v2, 3 runs (33 to 66 atoms): 51 to 197 s each on 8 vCPUs (AMD EPYC, Intel Xeon).", "rev-vdW-DF2 relaxation of a molecule in VASP, 4 runs (33 to 66 atoms): 543 to 846 s each on 16 vCPUs (AMD EPYC).", "rev-vdW-DF2 force constants of a molecule by finite differences in VASP, 11 runs (33 to 66 atoms): 1,512 to 2,445 s each on 16 vCPUs (AMD EPYC, Intel Xeon).", "single points on a molecule, up to r²SCAN+rVV10, in VASP, 2 runs (33 to 66 atoms): 312 to 829 s each on 16 vCPUs (AMD EPYC, Intel Xeon).", "single points on a molecule, up to PBE0, in VASP, 2 runs (33 to 66 atoms): 191 to 530 s each on 16 vCPUs (AMD EPYC)."]}